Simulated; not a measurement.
{"formula": "CaSi3", "space_group": "I4/mmm", "property": "surface energy and work function", "of": {"face": "(1 0 0)", "termination": "4 Si, with Si at 0.17 Å beneath it as cut"}, "method": {"name": "r²SCAN on a slab", "program": "dft", "known_error": "In our r²SCAN tests, work functions were 0.2 eV too low on average and up to 0.7 (37 faces of 16 crystals), and five elements' mean surface energies within 21% of measurement; compounds' are untested."}, "notes": ["The surface stress is rough: in our test on one face of a metal, it went from 0.8 to 1.9 N/m with the mesh and the thickness.", "The cut breaks 24.3 Ca–Si (3.11 to 3.29 Å), 9.7 Si–Si (2.55 Å) and 4.9 Ca–Ca (3.70 Å) bonds per nm², for the two new faces together.", "The slab is bare and stoichiometric. A learned potential (PET-OMat) chose its cut and starting positions, from which r²SCAN relaxed it. A reconstruction may have been missed, and no other thickness was tried."], "caution": "Some of these results are doubtful; see the notes after them.", "structure": {"cell": {"a": 7.215, "c": 11.397}, "sites": [["Ca", "4d", 0, 0.5, 0.25], ["Ca", "4e", 0, 0, 0.177], ["Si", "8i", 0.3353, 0, 0], ["Si", "16m", 0.188, 0.188, 0.3959]], "relaxed_in": "r²SCAN", "starting_structure": "a calculated one from the Materials Project", "slab": {"atoms": 48, "thickness_A": 10.8, "surface_cell": {"a": 7.21, "b": 11.4, "gamma": 90.0}}}, "values": {"surface_energy_J_per_m2": 0.73, "work_function_eV": 4.04, "tensile_surface_stress_averaged_over_directions_N_per_m": 1.0, "outer_atoms_move_out_from_slab_middle_A": {"Si": -0.31}}, "ground_state": {"method": "r²SCAN", "program": "dft", "energy_above_hull_meV_per_atom": 163, "magnetic_order": "none"}, "notes_on_the_results": {"notes": ["The final run, on a finer mesh than the relaxation's, leaves forces of up to 0.10 eV/Å, so the moves are rough."]}, "run_times": {"this_property": ["The learned potential PET-OMat, first guess at the structure, which DFT may not use (16 atoms): 8 s on 4 vCPUs (AMD EPYC).", "The learned potential PET-OMat, screening and relaxations of candidate slabs, 3 runs (at most 112 atoms): from 36 s (1 face) to 4.4 min (12 faces) on 16 vCPUs (AMD EPYC), summing to 5.7 min.", "r²SCAN relaxation in a fixed cell, 5 runs (cell with vacuum): from 32 s (32 atoms, 25 k-points, 5 steps) to 60 s (64 atoms, 15 k-points, 6 steps) on 16 vCPUs (Intel Xeon), summing to 3.8 min.", "r²SCAN single point, 9 runs: from 26 s (32 atoms, 64 k-points, cell with vacuum) to 1.9 min (32 atoms, 440 k-points) on 16 vCPUs (Intel Xeon), summing to 8.4 min.", "Together these used 4.8 vCPU-hours.", "These runs were for 5 cuts of its faces together."]}}